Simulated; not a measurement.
{"defect": "a vacancy of In", "place": "3.5 Å into the InAs from interface 2, the lower cation-terminated (001) face of InAs under HfO₂", "stack": "HfO₂ on In-terminated InAs(001)", "series": ["the In vacancy in a stack of HfO₂ on In-terminated InAs(001), by its depth at interface 2, the lower cation-terminated (001) face of InAs under HfO₂"], "model": "The clean cell has 227 atoms and is 12.2 × 12.2 Å in the plane. It repeats 16 Å of InAs and 12 Å of amorphous HfO₂, with no vacuum. The cell is a periodic stack of 16 Å of InAs(001), at its own r²SCAN lattice in the plane, and 12 Å of amorphous HfO₂, of about 9.9 g/cm³. The channel's two faces have 35 In–O and 2 In–H bonds. The film has just enough oxygen to close every shell. The learned potentials NEP89 and PET-MAD melted the film and cooled it over about 160 ps, with restraints that kept the faces' chosen bonds, the layers and a small dipole, and kept it from crystallising. It was chosen from several such quenches for a clean gap and a weak field in the channel, in r²SCAN. r²SCAN made and undid 24 defects in it, to let it settle, and relaxed its atoms and its period. A real interface has many local structures, and this is only one model.", "method": "Plane-wave PAW DFT in our DFT code, with waves that fade out about a cutoff of 510 eV and end at 561, the one k-point (¼, ¼, ¼) and 0.01 eV of Gaussian smearing. The meta-GGA r²SCAN and the screened hybrid HSE06 each relaxed all the atoms, at a fixed lattice. The learned potential PET-MAD, which knows no charge, relaxed 68 starts near this site and proposed 27 forms. Rough neutral single points, and then the relaxed states' orbitals, suggested which charges could be stable with the Fermi level between about -0.2 and 1.1 eV on HSE06's scale below. No charge past ±4 was tried, nor past ±2 in a cell that differs from the clean one only by an O atom or an added H. r²SCAN relaxed the likeliest forms, and some that were built by rule, with the charge +1, 0, −1, −2 or −3. In each charge that it held, it also relaxed any new form among the lowest two that another learned potential found from those forms and 32 or more distortions. That search had two rounds, whose starts and forms are counted together, repeats included. The second had more and other distortions, and handed up to twice as many forms to r²SCAN. HSE06 relaxed the lowest of them and further starts, with the charge +1, 0, −1, −2 or −3. Each charge's lowest state was then solved again, in every functional, with a free spin and a search for lower electronic states. A charge counts only if it stays at the defect. Its periodic images are removed by this study's own solution of Komsa and Pasquarello's model, with a Gaussian charge and a fitted dipole between layers of calculated permittivity, lined up at the far atoms. As a check, HSE06 relaxed each state again in a cell of twice the area, without that search. A layer's band edges are calculated apart, in the same functional on a k-mesh, and lined up by the potential at its inner atoms. They are the bulk material's, and lack a thin layer's confinement, though a monolayer's are those of the lone sheet. A crystal's have r²SCAN's shift from spin–orbit coupling, which nothing else has, and a glass's lie in the tails of its bands. No energy has vibrations or temperature.", "known_errors": "Against 10 measured levels of dangling bonds at Si and SiC under SiO₂, HSE06 was 0.58 eV off on average (28% of the gap). That failed our check, as it did no better between like cases than predicting no change. On Si its +1/0 levels were on average 0.31 eV too low (28%), and its 0/−1 levels 0.13 eV too high (12%). On SiC those of a C adatom over a second-layer C, which may not be the measured centre, were 2.01 eV too high (62%). Against 46 measured levels of main-group defects in bulk crystals, placed in the middle of such stacks' channels, HSE06 gave a value for 43, and was 0.13 eV off on average (7% of the gap). That missed our marks, but beat predicting no change between like cases. Against 24 measured levels of transition metals placed likewise, HSE06 was 0.18 eV off on average (13% of the gap). That passed our check. Against 9 measured levels in insulators, which are less surely assigned, HSE06 gave a value for 7, and was 0.54 eV off on average (8% of the insulator's calculated gap), mostly too low. That missed our marks, but beat predicting no change between like cases. Against 36 measured valence offsets at insulators, HSE06 was 0.73 eV off on average (36% of their size), mostly too low. That missed our marks, but beat predicting no change between like cases. HSE06's isotropic hyperfine couplings were a median of 22% from 9 measured ones. That missed our marks, but beat predicting no change between like cases. A 4×4 k-mesh moved r²SCAN's formation energies of seven defects by up to 0.03 eV (about 1%) in a stack on Si that is 12 Å wide, and a Si vacancy's by 0.18 eV (about 5%) in one of 11 Å. The search for forms had one round unless the method says two, and it can miss a lower one, above all in a glass. After one round, a harder search put some charge over 0.1 eV lower in r²SCAN in 18 of 70 random defects, by 0.55 eV on average (19% of those formation energies) and up to 1.3. After two, a third round did so in 8 of 50 others, by 0.47 eV on average (23% of those formation energies) and up to 1.0. A state with fewer than two unpaired electrons had our DFT code's light search for lower electronic states, and its standard one lowered none of 180 such states. In 139 defects, VASP's r²SCAN levels on the same structures differed by 0.02 eV on average (0.8% of the first layer's HSE06 gap).", "notes": ["In r²SCAN charge −3 lies 0.14 eV lower, by its relaxation alone, once the defect has moved to a site nearby, which isn't counted here.", "In HSE06's charge +1 a neighbouring As has moved into the vacant site and left its own, which makes another defect. So a level between such a charge and another joins two different defects.", "In charge +1 the atoms ended in different forms in HSE06 and r²SCAN, so part of their difference is one of structure.", "A cell of twice the area moves HSE06's energy of charge −1 by +0.16 eV, so the values aren't converged to better than that.", "At a level outside the gap of InAs, one of the two charges would in time give its carrier to those bands. It stays at the defect here, since this thin cell's gap is wider or its own atoms hold it."], "conventions": "Edges, levels and orbitals count from each functional's own valence edge of InAs, where that layer comes nearest to the defect. A formation energy has the Fermi level there, and exchanges atoms with tetragonal In. A solid element has its r²SCAN structure, a dense k-mesh, and no spin unless it's Cr, Mn, Fe, Co or Ni. A hybrid's energy for a metal is a doubtful zero, as the program often warned there of an unstable state, and its search lowered Co and Ni by 0.1 to 0.3 eV an atom. Atoms keep their numbers in the clean stack. The near atoms' places count from the defect's centre, with z across the layers. Each is at its periodic image nearest that, so a bond may cross the cell's edge. An IAO charge is an atom's charge in our DFT code's intrinsic atomic orbitals. A distortion includes any shift of whole layers against each other, which so small a cell can exaggerate.", "the_site_in_the_clean_stack_in_HSE06": {"atoms": [{"atom": "In19", "bonds_angstrom": ["As 2.641", "As 2.662", "As 2.663", "As 2.696"], "bond_angles_degrees": [105.2, 106.6, 108.4, 108.6, 109.1, 118.6], "iao_charge": 0.26}], "distances_between_its_neighbours_angstrom": [4.24, 4.3, 4.3, 4.34, 4.35, 4.56]}, "band_edges_eV": {"HSE06": {"InAs": {"valence": 0.0, "conduction": 0.25}, "amorphous HfO₂": {"valence": -2.12, "conduction": 3.44}}, "HISS": {"InAs": {"valence": 0.0, "conduction": 0.55}, "amorphous HfO₂": {"valence": -2.59, "conduction": 3.76}}, "TASK": {"InAs": {"valence": 0.0, "conduction": 0.57}, "amorphous HfO₂": {"valence": -1.68, "conduction": 3.64}}, "r²SCAN": {"InAs": {"valence": 0.0, "conduction": -0.02}, "amorphous HfO₂": {"valence": -1.61, "conduction": 2.83}}}, "lowest held charges as the Fermi level rises through the gap of InAs": {"HSE06": ["+1"], "HISS": ["+1"], "TASK": ["+1", "−3"], "r²SCAN": ["+1"]}, "charge_transition_levels": [{"charges": "+1/0", "eV": {"HSE06": 1.05, "HISS": 1.14, "TASK": 1.07, "r²SCAN": 0.76}, "against InAs": {"over the conduction edge": ["HSE06", "HISS", "TASK", "r²SCAN"]}, "in_HSE06": {"both_charges_can_be_the_lowest": false, "mass_weighted_distortion_angstrom_root_u": 33.0, "note": "The two charges differ in their bonds, so the distortion and any relaxation energy include that rebonding, which may have a barrier.", "from the edges of InAs, eV": {"over_valence": 1.05, "under_conduction": -0.8}, "from the edges of amorphous HfO₂, eV": {"over_valence": 3.17, "under_conduction": 2.39}, "eV in a cell of twice the area": 1.09}}, {"charges": "+1/−1", "eV": {"HSE06": 0.62, "HISS": 0.77, "TASK": 0.49, "r²SCAN": 0.38}, "against InAs": {"over the conduction edge": ["HSE06", "HISS", "r²SCAN"], "in the gap": ["TASK"]}, "in_HSE06": {"both_charges_can_be_the_lowest": true, "mass_weighted_distortion_angstrom_root_u": 31.1, "note": "The two charges differ in their bonds, so the distortion and any relaxation energy include that rebonding, which may have a barrier.", "from the edges of InAs, eV": {"over_valence": 0.62, "under_conduction": -0.37}, "from the edges of amorphous HfO₂, eV": {"over_valence": 2.73, "under_conduction": 2.82}, "eV in a cell of twice the area": 0.65}}, {"charges": "0/−1", "eV": {"HSE06": 0.18, "HISS": 0.41, "TASK": -0.08, "r²SCAN": 0.01}, "against InAs": {"in the gap": ["HSE06", "HISS"], "under the valence edge": ["TASK"], "over the conduction edge": ["r²SCAN"]}, "in_HSE06": {"both_charges_can_be_the_lowest": false, "mass_weighted_distortion_angstrom_root_u": 10.6, "note": "The two charges differ in their bonds, so the distortion and any relaxation energy include that rebonding, which may have a barrier.", "from the edges of InAs, eV": {"over_valence": 0.18, "under_conduction": 0.06}, "from the edges of amorphous HfO₂, eV": {"over_valence": 2.3, "under_conduction": 3.25}, "at the fixed atoms of charge 0": {"vertical_level_eV": 0.84, "relaxation_energy_eV": 0.65}, "eV in a cell of twice the area": 0.21}}, {"charges": "−1/−2", "eV": {"HSE06": 0.96, "HISS": 1.03, "TASK": 0.69, "r²SCAN": 0.63}, "against InAs": {"over the conduction edge": ["HSE06", "HISS", "TASK", "r²SCAN"]}, "in_HSE06": {"both_charges_can_be_the_lowest": false, "mass_weighted_distortion_angstrom_root_u": 23.7, "note": "The two charges differ in their bonds, so the distortion and any relaxation energy include that rebonding, which may have a barrier.", "from the edges of InAs, eV": {"over_valence": 0.96, "under_conduction": -0.72}, "from the edges of amorphous HfO₂, eV": {"over_valence": 3.08, "under_conduction": 2.47}, "eV in a cell of twice the area": 0.91}}, {"charges": "−1/−3", "eV": {"HSE06": 0.73, "HISS": 0.89, "TASK": 0.47, "r²SCAN": 0.48}, "against InAs": {"over the conduction edge": ["HSE06", "HISS", "r²SCAN"], "in the gap": ["TASK"]}, "in_HSE06": {"both_charges_can_be_the_lowest": true, "mass_weighted_distortion_angstrom_root_u": 21.7, "note": "The two charges differ in their bonds, so the distortion and any relaxation energy include that rebonding, which may have a barrier.", "from the edges of InAs, eV": {"over_valence": 0.73, "under_conduction": -0.49}, "from the edges of amorphous HfO₂, eV": {"over_valence": 2.85, "under_conduction": 2.7}, "eV in a cell of twice the area": 0.68}}, {"charges": "−2/−3", "eV": {"HSE06": 0.5, "HISS": 0.74, "TASK": 0.26, "r²SCAN": 0.32}, "against InAs": {"over the conduction edge": ["HSE06", "HISS", "r²SCAN"], "in the gap": ["TASK"]}, "in_HSE06": {"both_charges_can_be_the_lowest": false, "mass_weighted_distortion_angstrom_root_u": 10.7, "note": "The two charges differ in their bonds, so the distortion and any relaxation energy include that rebonding, which may have a barrier.", "from the edges of InAs, eV": {"over_valence": 0.5, "under_conduction": -0.26}, "from the edges of amorphous HfO₂, eV": {"over_valence": 2.62, "under_conduction": 2.93}, "at the fixed atoms of charge −2": {"vertical_level_eV": 1.27, "relaxation_energy_eV": 0.77}, "at the fixed atoms of charge −3": {"vertical_level_eV": 0.05, "relaxation_energy_eV": 0.45}, "eV in a cell of twice the area": 0.45}}], "U = E(q+1) + E(q−1) − 2E(q), in eV, by q": {"0": {"HSE06": -0.86, "HISS": -0.73, "TASK": -1.14, "r²SCAN": -0.75}, "−1": {"HSE06": 0.78, "HISS": 0.62, "TASK": 0.76, "r²SCAN": 0.63}, "−2": {"HSE06": -0.46, "HISS": -0.29, "TASK": -0.42, "r²SCAN": -0.31}}, "charge_states": [{"charge": "+1", "formation_energy_eV": {"HSE06": 1.91, "HISS": 2.2, "r²SCAN": 2.3}, "in_HSE06": {"net_spin_moment_mu_B": 0, "atoms": [{"atom": "As30", "bonds_angstrom": {"As16": 2.485, "In33": 2.686, "In40": 2.696, "In22": 2.726}, "bond_angles_degrees": [104.4, 106.3, 108.7, 108.9, 112.1, 115.7], "iao_charge": -0.15, "iao_charge_in_the_clean_stack": -0.26}, {"atom": "As9", "bonds_angstrom": {"As16": 2.489, "In4": 2.694, "In18": 2.756, "In1": 2.818}, "bond_angles_degrees": [98.2, 107.0, 107.0, 109.8, 114.1, 120.9], "iao_charge": -0.15, "iao_charge_in_the_clean_stack": -0.27}, {"atom": "As16", "bonds_angstrom": {"As30": 2.485, "As9": 2.489, "As27": 2.503}, "bond_angles_degrees": [105.6, 105.7, 106.2], "iao_charge": 0.12, "iao_charge_in_the_clean_stack": -0.28}, {"atom": "As27", "bonds_angstrom": {"As16": 2.503, "In36": 2.646, "In35": 2.7, "In20": 2.71}, "bond_angles_degrees": [102.5, 103.2, 104.5, 112.5, 113.7, 119.4], "iao_charge": -0.15, "iao_charge_in_the_clean_stack": -0.26}, {"atom": "In1", "bonds_angstrom": {"O193": 2.103, "O105": 2.171, "As14": 2.569, "As9": 2.818}, "bond_angles_degrees": [79.6, 107.1, 108.0, 115.2, 119.7, 125.7], "iao_charge": 0.73, "iao_charge_in_the_clean_stack": 0.76}, {"atom": "O103", "bonds_angstrom": {"Hf216": 1.952, "In2": 2.118, "In3": 2.276}, "bond_angles_degrees": [100.7, 108.7, 124.6], "iao_charge": -0.8, "iao_charge_in_the_clean_stack": -0.82}, {"atom": "In3", "bonds_angstrom": {"O145": 2.118, "O101": 2.13, "O107": 2.191, "O103": 2.276, "As11": 2.61}, "iao_charge": 1.04, "iao_charge_in_the_clean_stack": 0.9}, {"atom": "In8", "bonds_angstrom": {"O102": 2.14, "O112": 2.196, "As13": 2.812, "In24": 3.003}, "bond_angles_degrees": [75.5, 95.1, 95.1, 100.9, 124.1, 163.9], "iao_charge": 0.66, "iao_charge_in_the_clean_stack": 0.74}], "distances_across_the_defect_angstrom": {"As30–As16": 2.49, "As9–As16": 2.49, "As16–As27": 2.5, "As30–As9": 3.96, "As9–As27": 3.98, "As30–As27": 3.99}, "new_bonds_angstrom": {"In3–O103": 2.28, "In8–In24": 3.0, "As9–As16": 2.49, "As16–As27": 2.5, "As16–As30": 2.49, "O145–Hf221": 2.35}, "broken_bonds_angstrom": {"In1–O103": 3.59, "In3–As16": 5.21, "In8–As16": 4.51, "As16–In24": 4.17, "O135–Hf221": 2.86}, "largest_move_of_a_host_atom_angstrom": {"within 5 Å": 2.75, "beyond": 0.81}, "localised_orbitals": [{"eV": 1.71, "spin": "both", "filling": 0.0, "share_on_the_near_atoms": 0.48, "largest_shares": {"As16": 0.1, "In18": 0.05, "As9": 0.04, "In20": 0.03}}], "included_correction_for_periodic_images_eV": 0.06, "near_atoms_angstrom": {"As16": [0.02, 0.05, 0.18], "As9": [1.44, -1.38, -1.27], "As30": [-1.27, -1.52, 1.61], "As27": [1.6, 1.25, 1.7], "In4": [2.94, 0.57, -2.37], "In24": [-3.12, 2.76, -0.28], "In1": [-0.18, -3.04, -2.87], "In22": [-2.98, -2.96, 0.05], "In40": [-2.89, 0.0, 3.15], "In35": [0.03, 2.98, 3.07], "In18": [3.16, -3.03, 0.11], "In8": [-3.35, 0.96, -2.67], "In20": [3.31, 2.9, 0.41], "In33": [0.2, -3.1, 3.22], "In36": [3.18, -0.15, 3.29], "O107": [1.86, 1.93, -3.73], "As11": [1.64, 4.31, -0.95], "As13": [-4.43, -1.35, -1.5], "As14": [-1.42, -4.67, -1.33], "O193": [-1.34, -2.19, -4.41], "In3": [0.78, 3.8, -3.35], "O112": [-3.29, 0.14, -4.71], "O101": [-1.25, 4.38, -3.65], "O105": [1.0, -3.59, -4.61], "O102": [-4.47, 2.35, -3.85], "O145": [0.73, 4.4, -5.38], "O103": [1.38, 5.99, -3.42], "In2": [3.19, 5.93, -2.32], "Hf216": [1.22, -5.58, -5.25]}}, "change of HSE06's formation energy in a cell of twice the area, eV": 0.09, "higher_forms_without_the_electronic_search": {"r²SCAN": [{"eV_higher": 0.14, "net_spin_moment_mu_B": 0, "new_bonds_angstrom": {"In4–In18": 2.8, "In4–O104": 2.21, "As9–As16": 2.53, "As9–As27": 2.52, "As9–As30": 2.52, "O145–Hf221": 2.55}, "broken_bonds_angstrom": {"In1–As9": 5.22, "In3–As16": 3.17, "In4–As9": 3.83, "In4–O107": 3.79, "As9–In18": 4.28}}, {"eV_higher": 0.21, "net_spin_moment_mu_B": 0, "new_bonds_angstrom": {"In3–O103": 2.29, "As9–As27": 2.5, "As16–As27": 2.51, "In20–In36": 2.98, "As27–As30": 2.48, "O145–Hf221": 2.35}, "broken_bonds_angstrom": {"In1–O103": 3.67, "In3–As16": 3.35, "In20–As27": 4.18, "As27–In35": 4.68, "As27–In36": 4.19}}, {"eV_higher": 0.74, "net_spin_moment_mu_B": 0, "new_bonds_angstrom": {"In3–O103": 2.28, "In8–In24": 3.01, "As9–As16": 2.5, "As16–As27": 2.5, "As16–As30": 2.48, "O145–Hf221": 2.37}, "broken_bonds_angstrom": {"In1–O103": 3.53, "In3–As16": 6.38, "In8–As16": 5.86, "As16–In24": 5.54}}, {"eV_higher": 0.87, "net_spin_moment_mu_B": 0, "new_bonds_angstrom": {"As9–As30": 2.53, "As16–As30": 2.54, "In22–In40": 3.17, "As27–As30": 2.54}, "broken_bonds_angstrom": {"In22–As30": 3.85, "As30–In33": 4.76, "As30–In40": 4.01}}, {"eV_higher": 0.96, "net_spin_moment_mu_B": 0, "new_bonds_angstrom": {"In3–O103": 2.23, "In4–As16": 2.64, "In8–In24": 3.0, "As9–As16": 2.44, "As9–As30": 2.53, "As16–As27": 2.47, "O145–Hf221": 2.32}, "broken_bonds_angstrom": {"In1–O103": 3.54, "In3–As16": 4.22, "In4–As9": 3.66, "In8–As16": 4.53, "As16–In24": 4.22}}, {"eV_higher": 1.19, "net_spin_moment_mu_B": 0, "new_bonds_angstrom": {"As9–O104": 1.8}, "broken_bonds_angstrom": {"In5–O104": 3.13}}]}}, {"charge": "0", "formation_energy_eV": {"HSE06": 2.96, "HISS": 3.34, "r²SCAN": 3.06}, "in_HSE06": {"net_spin_moment_mu_B": 1, "atoms": [{"atom": "As30", "bonds_angstrom": {"In22": 2.621, "In40": 2.643, "In33": 2.647}, "bond_angles_degrees": [97.1, 99.1, 100.8], "iao_charge": -0.29, "iao_charge_in_the_clean_stack": -0.26}, {"atom": "As9", "bonds_angstrom": {"O104": 1.79, "In18": 2.678, "In4": 2.693, "In1": 2.745}, "bond_angles_degrees": [93.1, 93.8, 94.3, 108.3, 113.7, 136.7], "iao_charge": 0.3, "iao_charge_in_the_clean_stack": -0.27}, {"atom": "As16", "bonds_angstrom": {"In8": 2.599, "In24": 2.663, "In3": 2.934}, "bond_angles_degrees": [92.0, 116.9, 119.9], "iao_charge": -0.14, "iao_charge_in_the_clean_stack": -0.28}, {"atom": "As27", "bonds_angstrom": {"In36": 2.612, "In20": 2.618, "In35": 2.635}, "bond_angles_degrees": [97.1, 98.2, 99.9], "iao_charge": -0.3, "iao_charge_in_the_clean_stack": -0.26}, {"atom": "In5", "bonds_angstrom": {"O109": 2.094, "As13": 2.596, "As10": 2.639}, "bond_angles_degrees": [99.2, 113.8, 138.7], "iao_charge": 0.7, "iao_charge_in_the_clean_stack": 0.83}, {"atom": "O104", "bonds_angstrom": {"As9": 1.79, "Hf222": 2.013}, "bond_angles_degrees": [133.7], "iao_charge": -0.8, "iao_charge_in_the_clean_stack": -0.81}], "distances_across_the_defect_angstrom": {"As30–As27": 3.61, "As16–As27": 4.13, "As30–As16": 4.25, "As30–As9": 4.77, "As9–As27": 4.86, "As9–As16": 5.16}, "new_bonds_angstrom": {"As9–O104": 1.79}, "broken_bonds_angstrom": {"In5–O104": 3.23}, "largest_move_of_a_host_atom_angstrom": {"within 5 Å": 0.91, "beyond": 1.02}, "hirshfeld_spins": {"As16": 0.71}, "hyperfine_couplings_MHz": [{"atom": "As16", "isotope": "As-75", "isotropic": 26.1, "principal_values": [-206.3, -201.5, 486.0]}, {"atom": "In8", "isotope": "In-115", "isotropic": -191.9, "principal_values": [-199.7, -194.9, -181.2]}, {"atom": "In24", "isotope": "In-115", "isotropic": -144.0, "principal_values": [-147.9, -144.4, -139.7]}, {"atom": "In3", "isotope": "In-115", "isotropic": -76.6, "principal_values": [-85.2, -85.1, -59.6]}], "localised_orbitals": [{"eV": -0.62, "spin": "up", "filling": 1.0, "share_on_the_near_atoms": 0.35, "largest_shares": {"As27": 0.11, "As30": 0.08, "As16": 0.04, "As28": 0.04}}, {"eV": -0.61, "spin": "down", "filling": 1.0, "share_on_the_near_atoms": 0.34, "largest_shares": {"As27": 0.12, "As30": 0.09, "As11": 0.06, "In20": 0.04}}, {"eV": 0.81, "spin": "down", "filling": 0.0, "share_on_the_near_atoms": 0.74, "largest_shares": {"As16": 0.56}}], "included_correction_for_periodic_images_eV": -0.05, "near_atoms_angstrom": {"As30": [-1.11, -1.18, 1.38], "As27": [1.47, 1.34, 1.44], "As16": [-1.27, 1.86, -1.6], "As9": [2.12, -2.01, -2.02], "In4": [3.01, 0.51, -2.37], "In22": [-2.86, -2.78, 0.26], "In40": [-2.78, -0.01, 3.07], "In33": [0.09, -2.84, 3.05], "In24": [-2.88, 3.08, 0.14], "In35": [0.22, 3.0, 3.06], "In8": [-3.28, 0.74, -2.81], "In36": [3.06, 0.16, 3.15], "In20": [3.19, 3.07, 0.47], "In18": [3.29, -3.02, 0.16], "O107": [1.85, 1.78, -3.7], "In1": [0.07, -3.55, -2.99], "In3": [0.57, 3.44, -3.24], "As13": [-4.4, -1.21, -1.39], "O104": [3.31, -2.71, -3.16], "As10": [4.92, -4.5, -1.39], "Hf222": [3.31, -3.07, -5.14], "O109": [-4.39, -3.12, -4.43], "In5": [-5.7, -2.96, -2.81]}}, "change of HSE06's formation energy in a cell of twice the area, eV": 0.13, "higher_forms_without_the_electronic_search": {"r²SCAN": [{"eV_higher": 0.26, "net_spin_moment_mu_B": 1, "new_bonds_angstrom": {"As9–O104": 1.8}, "broken_bonds_angstrom": {"In5–O104": 3.23}}, {"eV_higher": 0.56, "net_spin_moment_mu_B": 1, "new_bonds_angstrom": {"In3–O103": 2.23, "In4–As16": 2.62, "In8–In24": 3.0, "As9–As16": 2.45, "As16–As27": 2.49, "O145–Hf221": 2.31}, "broken_bonds_angstrom": {"In1–O103": 3.57, "In3–As16": 4.19, "In4–As9": 3.68, "In8–As16": 4.54, "As16–In24": 4.34}}, {"eV_higher": 1.08, "net_spin_moment_mu_B": 1}, {"eV_higher": 1.13, "net_spin_moment_mu_B": 1, "new_bonds_angstrom": {"As27–As30": 2.59}, "broken_bonds_angstrom": {"In1–O193": 3.07, "In20–As27": 4.22}}]}}, {"charge": "−1", "formation_energy_eV": {"HSE06": 3.15, "HISS": 3.75, "r²SCAN": 3.07}, "in_HSE06": {"net_spin_moment_mu_B": 0, "atoms": [{"atom": "As30", "bonds_angstrom": {"In22": 2.625, "In33": 2.632, "In40": 2.636}, "bond_angles_degrees": [96.9, 100.1, 101.9], "iao_charge": -0.27, "iao_charge_in_the_clean_stack": -0.26}, {"atom": "As9", "bonds_angstrom": {"O104": 1.791, "In18": 2.681, "In4": 2.694, "In1": 2.748}, "bond_angles_degrees": [92.9, 94.0, 94.2, 108.4, 113.9, 136.5], "iao_charge": 0.3, "iao_charge_in_the_clean_stack": -0.27}, {"atom": "As16", "bonds_angstrom": {"In8": 2.569, "In24": 2.651, "In3": 2.654}, "bond_angles_degrees": [88.8, 101.4, 102.8], "iao_charge": -0.32, "iao_charge_in_the_clean_stack": -0.28}, {"atom": "As27", "bonds_angstrom": {"In36": 2.604, "In20": 2.623, "In35": 2.632}, "bond_angles_degrees": [96.6, 98.9, 100.9], "iao_charge": -0.3, "iao_charge_in_the_clean_stack": -0.26}, {"atom": "In3", "bonds_angstrom": {"O101": 2.131, "O107": 2.192, "As16": 2.654, "As11": 2.671}, "bond_angles_degrees": [99.0, 102.4, 105.4, 105.5, 105.6, 135.9], "iao_charge": 0.78, "iao_charge_in_the_clean_stack": 0.9}, {"atom": "O145", "bonds_angstrom": {"Hf139": 2.035, "Hf216": 2.087, "Hf221": 2.376}, "bond_angles_degrees": [100.1, 103.7, 103.8], "iao_charge": -0.78, "iao_charge_in_the_clean_stack": -0.79}, {"atom": "In5", "bonds_angstrom": {"O109": 2.11, "As13": 2.59, "As10": 2.649}, "bond_angles_degrees": [97.7, 116.8, 138.2], "iao_charge": 0.69, "iao_charge_in_the_clean_stack": 0.83}, {"atom": "O104", "bonds_angstrom": {"As9": 1.791, "Hf222": 2.008}, "bond_angles_degrees": [133.5], "iao_charge": -0.8, "iao_charge_in_the_clean_stack": -0.81}], "distances_across_the_defect_angstrom": {"As30–As27": 3.63, "As30–As16": 3.74, "As16–As27": 3.87, "As30–As9": 4.77, "As9–As16": 4.78, "As9–As27": 4.86}, "new_bonds_angstrom": {"As9–O104": 1.79, "O145–Hf221": 2.38}, "broken_bonds_angstrom": {"In3–O145": 2.91, "In5–O104": 3.25, "O135–Hf221": 2.98}, "largest_move_of_a_host_atom_angstrom": {"within 5 Å": 0.9, "beyond": 1.04}, "localised_orbitals": [{"eV": -0.5, "spin": "both", "filling": 1.0, "share_on_the_near_atoms": 0.39, "largest_shares": {"As27": 0.14, "As30": 0.07, "As11": 0.06, "In20": 0.05}}, {"eV": -0.4, "spin": "both", "filling": 1.0, "share_on_the_near_atoms": 0.43, "largest_shares": {"As16": 0.11, "As27": 0.11, "As30": 0.06, "As28": 0.05}}], "included_correction_for_periodic_images_eV": 0.03, "near_atoms_angstrom": {"As30": [-1.1, -1.2, 1.42], "As16": [-1.2, 1.36, -1.31], "As27": [1.5, 1.33, 1.46], "As9": [2.11, -2.01, -2.02], "In4": [2.99, 0.51, -2.35], "In22": [-2.85, -2.76, 0.24], "In24": [-2.8, 2.97, 0.06], "In40": [-2.79, -0.02, 3.07], "In3": [0.18, 3.04, -2.82], "In33": [0.08, -2.87, 3.08], "In35": [0.23, 2.99, 3.05], "In8": [-3.18, 0.8, -2.86], "O107": [1.76, 1.76, -3.64], "In36": [3.08, 0.14, 3.15], "In20": [3.18, 3.08, 0.48], "In18": [3.3, -3.04, 0.16], "In1": [0.06, -3.56, -3.0], "As13": [-4.38, -1.2, -1.43], "As11": [1.66, 4.48, -1.12], "O104": [3.31, -2.71, -3.15], "O101": [-1.25, 4.4, -3.62], "As10": [4.89, -4.54, -1.4], "Hf222": [3.29, -3.06, -5.13], "O109": [-4.38, -3.12, -4.41], "O145": [0.77, 4.45, -5.3], "In5": [-5.7, -2.97, -2.77], "Hf221": [-1.58, 4.48, -5.64], "Hf216": [1.16, -5.72, -5.23], "Hf139": [1.51, 3.88, -7.11]}}, "change of HSE06's formation energy in a cell of twice the area, eV": 0.16, "higher_forms_without_the_electronic_search": {"r²SCAN": [{"eV_higher": 0.63, "net_spin_moment_mu_B": 0, "new_bonds_angstrom": {"In4–O104": 2.22, "In8–In24": 3.11, "As16–As27": 2.5, "As16–As30": 2.5}, "broken_bonds_angstrom": {"In1–O193": 3.06, "In3–As16": 4.87, "In4–O107": 3.28, "In8–As16": 4.08}}, {"eV_higher": 0.74, "net_spin_moment_mu_B": 2}, {"eV_higher": 0.86, "net_spin_moment_mu_B": 0, "new_bonds_angstrom": {"As9–As30": 2.57, "As16–In40": 2.58, "As27–In40": 2.6}, "broken_bonds_angstrom": {"As31–In40": 4.41, "In40–As45": 6.24, "In40–As48": 4.59}}, {"eV_higher": 0.9, "net_spin_moment_mu_B": 0, "new_bonds_angstrom": {"In3–O103": 2.23, "In4–As16": 2.6, "In8–In24": 3.01, "As9–As16": 2.47, "As16–As27": 2.5, "O145–Hf221": 2.31}, "broken_bonds_angstrom": {"In1–O103": 3.55, "In3–As16": 4.25, "In4–As9": 3.7, "In8–As16": 4.51, "As16–In24": 4.39, "O135–Hf221": 2.88}}, {"eV_higher": 0.94, "net_spin_moment_mu_B": 0, "broken_bonds_angstrom": {"In1–O193": 2.96}}, {"eV_higher": 1.11, "net_spin_moment_mu_B": 0, "new_bonds_angstrom": {"As27–As30": 2.6}, "broken_bonds_angstrom": {"In1–O193": 3.14, "In20–As27": 4.17}}]}}, {"charge": "−2", "formation_energy_eV": {"HSE06": 4.11, "HISS": 4.79, "r²SCAN": 3.7}, "in_HSE06": {"net_spin_moment_mu_B": 1, "atoms": [{"atom": "As30", "bonds_angstrom": {"In40": 2.626, "In22": 2.635, "In33": 2.637}, "bond_angles_degrees": [99.6, 100.2, 101.5], "iao_charge": -0.27, "iao_charge_in_the_clean_stack": -0.26}, {"atom": "As9", "bonds_angstrom": {"In4": 2.586, "In1": 2.616, "In18": 2.64}, "bond_angles_degrees": [89.2, 93.4, 106.5], "iao_charge": -0.28, "iao_charge_in_the_clean_stack": -0.27}, {"atom": "As16", "bonds_angstrom": {"In8": 2.603, "In24": 2.651, "In3": 2.959}, "bond_angles_degrees": [91.8, 119.4, 120.1], "iao_charge": -0.14, "iao_charge_in_the_clean_stack": -0.28}, {"atom": "As27", "bonds_angstrom": {"In36": 2.603, "In20": 2.619, "In35": 2.626}, "bond_angles_degrees": [96.7, 100.4, 101.5], "iao_charge": -0.28, "iao_charge_in_the_clean_stack": -0.26}, {"atom": "In1", "bonds_angstrom": {"O103": 2.163, "O105": 2.19, "As9": 2.616, "As14": 2.621}, "bond_angles_degrees": [73.4, 93.4, 106.5, 116.4, 129.4, 136.6], "iao_charge": 0.65, "iao_charge_in_the_clean_stack": 0.76}, {"atom": "O193", "bonds_angstrom": {"Hf146": 1.987, "Hf115": 2.003}, "bond_angles_degrees": [111.5], "iao_charge": -0.78, "iao_charge_in_the_clean_stack": -0.81}, {"atom": "In4", "bonds_angstrom": {"H108": 1.756, "O104": 2.239, "As9": 2.586, "As12": 2.7}, "bond_angles_degrees": [85.6, 87.5, 100.1, 119.1, 126.6, 138.6], "iao_charge": 0.52, "iao_charge_in_the_clean_stack": 0.5}, {"atom": "O107", "bonds_angstrom": {"Hf185": 1.907, "In3": 2.045}, "bond_angles_degrees": [143.0], "iao_charge": -0.77, "iao_charge_in_the_clean_stack": -0.77}], "distances_across_the_defect_angstrom": {"As30–As27": 3.54, "As30–As9": 3.72, "As9–As27": 3.89, "As16–As27": 4.23, "As30–As16": 4.36, "As9–As16": 4.43}, "new_bonds_angstrom": {"In4–O104": 2.24}, "broken_bonds_angstrom": {"In1–O193": 3.18, "In4–O107": 3.25}, "largest_move_of_a_host_atom_angstrom": {"within 5 Å": 0.97, "beyond": 0.32}, "hirshfeld_spins": {"As16": 0.73}, "hyperfine_couplings_MHz": [{"atom": "As16", "isotope": "As-75", "isotropic": 22.0, "principal_values": [-215.9, -211.3, 493.2]}, {"atom": "In8", "isotope": "In-115", "isotropic": -193.0, "principal_values": [-200.7, -195.6, -182.6]}, {"atom": "In24", "isotope": "In-115", "isotropic": -167.5, "principal_values": [-172.0, -168.3, -162.2]}, {"atom": "In3", "isotope": "In-115", "isotropic": -65.2, "principal_values": [-71.9, -71.6, -52.1]}], "localised_orbitals": [{"eV": -0.4, "spin": "up", "filling": 1.0, "share_on_the_near_atoms": 0.43, "largest_shares": {"As27": 0.12, "As16": 0.09, "As30": 0.04, "As15": 0.04}}, {"eV": -0.35, "spin": "down", "filling": 1.0, "share_on_the_near_atoms": 0.36, "largest_shares": {"As27": 0.08, "As9": 0.07, "As12": 0.07, "As30": 0.04}}, {"eV": -0.28, "spin": "up", "filling": 1.0, "share_on_the_near_atoms": 0.49, "largest_shares": {"As27": 0.12, "As30": 0.11, "As9": 0.06, "As11": 0.04}}, {"eV": -0.28, "spin": "down", "filling": 1.0, "share_on_the_near_atoms": 0.51, "largest_shares": {"As27": 0.14, "As30": 0.12, "As9": 0.06, "As28": 0.03}}, {"eV": 1.25, "spin": "down", "filling": 0.0, "share_on_the_near_atoms": 0.71, "largest_shares": {"As16": 0.56}}], "included_correction_for_periodic_images_eV": 0.19, "near_atoms_angstrom": {"As30": [-1.12, -1.28, 1.43], "As27": [1.43, 1.17, 1.51], "As9": [1.46, -1.6, -1.22], "As16": [-1.33, 1.81, -1.63], "In22": [-2.8, -2.89, 0.19], "In40": [-2.78, -0.12, 3.1], "In24": [-2.91, 3.01, 0.12], "In20": [3.18, 2.72, 0.32], "In35": [0.24, 2.9, 3.08], "In33": [0.09, -2.95, 3.07], "In4": [3.43, -0.55, -2.53], "In18": [3.19, -3.04, 0.16], "In8": [-3.35, 0.66, -2.8], "In36": [3.1, 0.04, 3.16], "In1": [0.64, -3.65, -2.63], "O107": [1.84, 1.94, -3.88], "In3": [0.56, 3.41, -3.26], "As14": [-1.43, -4.64, -1.37], "As12": [4.78, 1.52, -1.44], "O193": [-1.47, -2.27, -4.56], "H108": [3.71, 0.25, -4.06], "Hf185": [2.17, 0.72, -5.31], "Hf146": [0.15, -1.9, -5.65], "O104": [4.33, -2.39, -3.44], "O105": [1.07, -3.59, -4.78], "O103": [1.41, -5.6, -3.16], "Hf115": [-3.14, -1.81, -5.56]}}, "change of HSE06's formation energy in a cell of twice the area, eV": 0.11, "higher_forms_without_the_electronic_search": {"HSE06": [{"eV_higher": 0.05, "net_spin_moment_mu_B": 1, "broken_bonds_angstrom": {"In1–O193": 3.15}}], "r²SCAN": [{"eV_higher": 0.07, "net_spin_moment_mu_B": 1, "broken_bonds_angstrom": {"In1–O193": 3.09}}, {"eV_higher": 0.44, "net_spin_moment_mu_B": 1, "broken_bonds_angstrom": {"In1–O193": 3.08}}]}}, {"charge": "−3", "formation_energy_eV": {"HSE06": 4.61, "HISS": 5.53, "r²SCAN": 4.03}, "in_HSE06": {"net_spin_moment_mu_B": 0, "atoms": [{"atom": "As30", "bonds_angstrom": {"In40": 2.623, "In33": 2.628, "In22": 2.641}, "bond_angles_degrees": [99.4, 100.9, 102.3], "iao_charge": -0.25, "iao_charge_in_the_clean_stack": -0.26}, {"atom": "As9", "bonds_angstrom": {"In4": 2.587, "In1": 2.618, "In18": 2.635}, "bond_angles_degrees": [89.1, 93.9, 107.0], "iao_charge": -0.28, "iao_charge_in_the_clean_stack": -0.27}, {"atom": "As16", "bonds_angstrom": {"In8": 2.572, "In24": 2.631, "In3": 2.663}, "bond_angles_degrees": [88.8, 103.1, 104.3], "iao_charge": -0.33, "iao_charge_in_the_clean_stack": -0.28}, {"atom": "As27", "bonds_angstrom": {"In36": 2.596, "In20": 2.624, "In35": 2.625}, "bond_angles_degrees": [97.1, 99.5, 102.4], "iao_charge": -0.28, "iao_charge_in_the_clean_stack": -0.26}, {"atom": "In1", "bonds_angstrom": {"O103": 2.159, "O105": 2.2, "As9": 2.618, "As14": 2.623}, "bond_angles_degrees": [73.5, 93.7, 105.4, 116.7, 130.4, 136.8], "iao_charge": 0.65, "iao_charge_in_the_clean_stack": 0.76}, {"atom": "O193", "bonds_angstrom": {"Hf146": 1.985, "Hf115": 2.002}, "bond_angles_degrees": [111.8], "iao_charge": -0.78, "iao_charge_in_the_clean_stack": -0.81}, {"atom": "In3", "bonds_angstrom": {"O107": 2.069, "O101": 2.153, "As16": 2.663, "As11": 2.68}, "bond_angles_degrees": [100.5, 100.9, 104.5, 104.6, 112.6, 129.7], "iao_charge": 0.8, "iao_charge_in_the_clean_stack": 0.9}, {"atom": "O145", "bonds_angstrom": {"Hf139": 2.015, "Hf216": 2.099, "Hf221": 2.329}, "bond_angles_degrees": [103.1, 104.5, 104.7], "iao_charge": -0.77, "iao_charge_in_the_clean_stack": -0.79}], "distances_across_the_defect_angstrom": {"As30–As27": 3.55, "As30–As9": 3.71, "As30–As16": 3.82, "As9–As27": 3.9, "As16–As27": 3.94, "As9–As16": 4.03}, "new_bonds_angstrom": {"In4–O104": 2.23, "O145–Hf221": 2.33}, "broken_bonds_angstrom": {"In1–O193": 3.21, "In3–O145": 2.94, "In4–O107": 3.38, "O135–Hf221": 3.04}, "largest_move_of_a_host_atom_angstrom": {"within 5 Å": 0.97, "beyond": 0.4}, "localised_orbitals": [{"eV": -0.16, "spin": "both", "filling": 1.0, "share_on_the_near_atoms": 0.44, "largest_shares": {"As27": 0.12, "As30": 0.08, "As16": 0.04, "As12": 0.04}}, {"eV": -0.08, "spin": "both", "filling": 1.0, "share_on_the_near_atoms": 0.38, "largest_shares": {"As11": 0.1, "As16": 0.09, "As27": 0.07, "As30": 0.04}}, {"eV": -0.01, "spin": "both", "filling": 1.0, "share_on_the_near_atoms": 0.41, "largest_shares": {"As30": 0.14, "As27": 0.05, "As16": 0.04, "As9": 0.04}}, {"eV": 0.12, "spin": "both", "filling": 1.0, "share_on_the_near_atoms": 0.42, "largest_shares": {"As16": 0.16, "As15": 0.07, "As9": 0.06, "As10": 0.05}}], "included_correction_for_periodic_images_eV": 0.4, "near_atoms_angstrom": {"As30": [-1.11, -1.3, 1.44], "As16": [-1.26, 1.33, -1.33], "As27": [1.45, 1.15, 1.52], "As9": [1.47, -1.64, -1.2], "In22": [-2.8, -2.88, 0.16], "In24": [-2.84, 2.93, 0.03], "In3": [0.17, 2.96, -2.87], "In40": [-2.79, -0.12, 3.08], "In20": [3.18, 2.74, 0.35], "In35": [0.24, 2.89, 3.06], "In33": [0.09, -2.97, 3.07], "In4": [3.43, -0.56, -2.49], "In8": [-3.26, 0.72, -2.83], "In36": [3.12, 0.02, 3.16], "In18": [3.21, -3.07, 0.16], "In1": [0.64, -3.67, -2.63], "O107": [1.69, 1.99, -3.88], "As11": [1.58, 4.3, -1.02], "As14": [-1.41, -4.65, -1.33], "O193": [-1.48, -2.25, -4.57], "O101": [-1.26, 4.4, -3.6], "Hf146": [0.14, -1.89, -5.66], "O105": [1.05, -3.59, -4.79], "O103": [1.4, -5.61, -3.19], "Hf115": [-3.16, -1.79, -5.56], "O145": [0.75, 4.52, -5.3], "Hf221": [-1.56, 4.53, -5.6], "Hf216": [1.22, -5.65, -5.19], "Hf139": [1.49, 3.92, -7.08]}}, "change of HSE06's formation energy in a cell of twice the area, eV": 0.06, "higher_forms_without_the_electronic_search": {"HSE06": [{"eV_higher": 0.04, "net_spin_moment_mu_B": 0, "new_bonds_angstrom": {"O145–Hf221": 2.38}, "broken_bonds_angstrom": {"In1–O193": 3.17, "In3–O145": 2.98, "O135–Hf221": 3.03}}], "r²SCAN": [{"eV_higher": 0.07, "net_spin_moment_mu_B": 0, "new_bonds_angstrom": {"O145–Hf221": 2.58}, "broken_bonds_angstrom": {"In1–O193": 3.12, "In3–O145": 2.71}}, {"eV_higher": 1.3, "net_spin_moment_mu_B": 0, "new_bonds_angstrom": {"As9–O104": 1.8}, "broken_bonds_angstrom": {"In3–O145": 2.56, "In5–O104": 2.99}}]}}], "to_add_to_HSE06's_formation_energies_eV": {"with In from InAs that is in equilibrium with the element As": -0.72}, "agreement_of_the_functionals": {"formation_energies_of_one_sign": "5 of 5"}, "run_times": ["r²SCAN relaxation in our DFT code (227 atoms): 196 s on 16 vCPUs (AMD EPYC).", "search of the defect's forms with the learned potential PET-MAD, 2 runs (226 atoms): 227 to 334 s each on 16 vCPUs (AMD EPYC).", "r²SCAN single point with a search for lower states in our DFT code, 2 runs (226 to 227 atoms): 218 to 289 s each on 32 vCPUs (AMD EPYC).", "r²SCAN rough single points on the proposed forms in our DFT code, 7 runs (226 atoms): 247 to 365 s each on 16 vCPUs (AMD EPYC, AMD EPYC 9755, Intel Xeon).", "r²SCAN relaxation in our DFT code, 56 runs (226 to 227 atoms): 15 to 45 s each on one H100.", "relaxations with a learned potential, and not DFT, 10 runs (226 atoms): 6 to 12 s each on one shared H100.", "r²SCAN single point with a search for lower states in our DFT code, 4 runs (226 atoms): 21 to 34 s each on one H100.", "HSE06 relaxation in our DFT code (227 atoms): 31 s on one H200.", "HSE06 single point with a search for lower states in our DFT code (227 atoms): 84 s on one H200.", "HSE06 relaxation in our DFT code, 15 runs (226 to 453 atoms): 26 to 216 s each on one H100.", "HSE06 single point with a search for lower states in our DFT code, 8 runs (226 atoms): 77 to 96 s each on one H100.", "HISS single point with a search for lower states in our DFT code, 5 runs (226 atoms): 94 to 120 s each on one H100.", "HISS single point with a search for lower states in our DFT code (227 atoms): 124 s on one H200.", "TASK single point with a search for lower states in our DFT code, 5 runs (226 atoms): 22 to 41 s each on one H100.", "TASK single point with a search for lower states in our DFT code (227 atoms): 225 s on 32 vCPUs (AMD EPYC).", "HSE06 relaxation in our DFT code (454 atoms): 1,822 s on 60 vCPUs (AMD EPYC)."]}